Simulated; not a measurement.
{"formula": "SrMgZnSn2", "space_group": "P4/nmm", "property": "electric field gradients and quadrupole couplings", "method": {"name": "r²SCAN", "program": "dft", "known_error": "In our tests on 74 crystals, 83 quadrupole couplings of various elements lay typically 10% from the measured ones, and within 25% four times in five, though small ones can be far off."}, "notes": ["The gradients are for atoms at rest. Vzz is the tensor's principal value of largest size. A coupling is the size of eQVzz/h, for the isotope's tabulated quadrupole moment Q (Stone, IAEA, INDC(NDS)-0833, 2021). A site's number counts its element's sites in the structure's order.", "Spin–orbit coupling is left out, which can move the gradients at and beside Sn. In our tests it moved some heavy elements' by next to nothing, and Bi's in Bi₂Se₃ by over half."], "caution": "Some of these results are doubtful; see the notes after them.", "values": {"sites": {"Sr": {"Vzz_1e21_V_per_m2": 1.92, "asymmetry": 0.0, "isotope": "87Sr", "quadrupole_coupling_size_MHz": 14.2, "highest_NQR_line_MHz": 2.36}, "Mg": {"Vzz_1e21_V_per_m2": -0.42, "asymmetry": 0.0, "isotope": "25Mg", "quadrupole_coupling_size_MHz": 2.04, "highest_NQR_line_MHz": 0.613}, "Zn": {"Vzz_1e21_V_per_m2": -2.78, "asymmetry": 0.0, "Vzz_axis": "along c (towards a neighbouring Sn)", "isotope": "67Zn", "quadrupole_coupling_size_MHz": 8.21, "highest_NQR_line_MHz": 2.46}, "Sn1": {"Vzz_1e21_V_per_m2": -19.3, "asymmetry": 0.0}, "Sn2": {"Vzz_1e21_V_per_m2": 4.16, "asymmetry": 0.0}}}, "structure": {"origin_choice": 2, "cell": {"a": 4.703, "c": 11.764}, "sites": [["Sr", "2c", 0.25, 0.25, 0.2615], ["Mg", "2a", 0.75, 0.25, 0], ["Zn", "2c", 0.25, 0.25, 0.6316], ["Sn", "2b", 0.75, 0.25, 0.5], ["Sn", "2c", 0.25, 0.25, 0.8542]], "relaxed_in": "r²SCAN", "starting_structure": "a calculated one from the Open Quantum Materials Database"}, "ground_state": {"method": "r²SCAN", "program": "dft", "energy_above_hull_meV_per_atom": 0, "magnetic_order": "none"}, "notes_on_the_results": {"notes": ["At Sr, Mg, Sn1 and Sn2, a coarser mesh of k-points may change the gradient by up to a quarter, or by 0.04 × 10²¹ V/m² where it is small."]}, "run_times": {"this_property": ["r²SCAN single point with electric field gradients, 2 runs (10 atoms): 10 s (726 k-points) and 16 s (1,568 k-points) on 16 vCPUs (AMD EPYC)."]}}